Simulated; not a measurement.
{"formula": "W2NiRh", "space_group": "Pmm2", "property": "relaxed structure and formation energy", "method": {"name": "r²SCAN", "program": "our DFT code", "known_error": "On alloys and other crystals with few anions or none in our tests, it missed measured formation enthalpies by 0.05 eV per atom and volumes by 1.5% on average. Its competing phases and elements may have used any of our builds. Put on one zero, their energies agreed within 0.13 meV per atom in nine of ten, but about one magnetic run in fifty ended in another state."}, "notes": ["A learned potential took the relaxation's first steps, and DFT finished it. No distortion of lower symmetry was looked for, except any that an order of spins or orbitals brings, so the crystal may be unstable against one.", "The values with spin–orbit coupling rest on a further run, with no atom moved. All the others leave it out. In our tests on six compounds, our DFT code and VASP differed by 0.01 eV per atom on average in the coupling's effect on the formation energy.", "The hull is built from a list of measured and predicted phases of these elements, in the same method. Most of those were relaxed by a learned potential and then loosely by DFT, which in a few left the potential's cell as it was.", "In our tests the cohesive energies of 22 transition metals missed by 0.4 eV per atom on average, and a compound carries its elements' errors in proportion.", "The states at the Fermi level are averaged over about 0.1 eV.", "A label such as W1 counts that element's sites, in the structure's order.", "The formation energy is relative to bcc W, ferromagnetic fcc Ni and fcc Rh.", "Our list of phases has no other structure of this formula, so none was compared."], "values": {"formation_energy_eV_per_atom": -0.018, "energy_above_hull_meV_per_atom": 107, "cohesive_energy_eV_per_atom": 6.53, "band_gap_eV": 0.0, "states_at_fermi_level_per_eV_per_atom": 0.64, "unenhanced_sommerfeld_coefficient_mJ_per_K2_per_mol_of_atoms": 1.51, "density_g_per_cm3": 15.8, "volume_Å3_per_atom": 13.91, "magnetic_order": "none", "formation_energy_with_spin_orbit_eV_per_atom": -0.004, "band_gap_with_spin_orbit_eV": 0.0, "states_at_fermi_level_with_spin_orbit_per_eV_per_atom": 0.65, "dimensions_of_bonding": 3, "is_polar": true, "nearest_neighbours_Å": {"W–Ni": 2.65, "W–Rh": 2.66}, "neighbours": {"W1": "4 Rh at 2.68 Å, 4 W (2 at 2.70 and 2 at 2.72 Å) and 4 Ni (2 at 2.71 and 2 at 2.76 Å) [anticuboctahedron]", "W2": "4 Ni at 2.65 Å, 4 Rh (2 at 2.66 and 2 at 2.81 Å) and 4 W (2 at 2.70 and 2 at 2.72 Å) [anticuboctahedron]", "Ni": "8 W (4 at 2.65, 2 at 2.71 and 2 at 2.76 Å), 2 Rh at 2.68 Å and 2 Ni at 2.70 Å [anticuboctahedron]", "Rh": "8 W (2 at 2.66, 4 at 2.68 and 2 at 2.81 Å), 2 Ni at 2.68 Å and 2 Rh at 2.70 Å [anticuboctahedron]"}, "lowest_mixture_of_other_formulas": [{"formula": "WNiRh2", "space_group": "Pmmn", "share_of_atoms": 0.333, "formation_energy_eV_per_atom": -0.228, "structure_is_from": "Alexandria"}, {"formula": "WNi2Rh", "space_group": "Pnma", "share_of_atoms": 0.333, "formation_energy_eV_per_atom": -0.149, "structure_is_by_analogy": true}, {"formula": "W", "share_of_atoms": 0.333}], "energy_above_that_mixture_meV_per_atom": 107}, "structure": {"cell": {"a": 2.702, "b": 4.336, "c": 4.749}, "sites": [["W", "1a", 0, 0, 0], ["W", "1b", 0, 0.5, 0.3455], ["Ni", "1c", 0.5, 0, 0.4942], ["Rh", "1d", 0.5, 0.5, 0.8273]], "relaxed_in": "r²SCAN", "before_relaxation": {"source": "a calculated one from the Alexandria database", "space_group": "Pmm2", "cell": {"a": 2.728, "b": 4.377, "c": 4.794}, "sites": [["W", "1a", 0, 0, 0], ["W", "1b", 0, 0.5, 0.3429], ["Ni", "1c", 0.5, 0, 0.4936], ["Rh", "1d", 0.5, 0.5, 0.8261]]}}, "notes_on_the_results": {"notes": ["No lower state came from starting with parallel or opposed spins."]}, "run_times": {"relaxation_and_ground_state": ["The learned potential PET-OMat, first guess at the structure, which DFT may not use (4 atoms): 6 s on 4 vCPUs (Intel Xeon).", "Our DFT code, r²SCAN single point, 13 runs: from 7 s (4 atoms, 588 k-points, light settings) to 28 s (8 atoms, 294 k-points, spin-polarised, light settings) on 4 vCPUs (AMD EPYC), summing to 3.2 min.", "Our DFT code, r²SCAN relaxation (4 atoms, 700 k-points, 6 steps): 17 s on 4 vCPUs (AMD EPYC).", "Our DFT code, r²SCAN relaxation (4 atoms, 3,740 k-points, 5 steps): 16 s on 16 vCPUs (AMD EPYC).", "Our DFT code, r²SCAN single point with band energies (4 atoms, 770 k-points, bands at 584 k-points): 12 s on 4 vCPUs (AMD EPYC).", "Our DFT code, r²SCAN single point with density of states (4 atoms, 2,808 k-points): 21 s on 4 vCPUs (AMD EPYC).", "Our DFT code, r²SCAN+SOC single point with density of states (4 atoms, 2,808 k-points): 32 s on 16 vCPUs (AMD EPYC).", "Together these used 29 vCPU-minutes."]}}